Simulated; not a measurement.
{"formula": "Y2IrGa8", "space_group": "P4/mmm", "property": "electric field gradients and quadrupole couplings", "method": {"name": "r²SCAN", "program": "dft", "known_error": "In our tests on 74 crystals, 83 quadrupole couplings of various elements lay typically 10% from the measured ones, and within 25% four times in five, though small ones can be far off."}, "notes": ["Spin–orbit coupling is left out, which can move the gradients at and beside Ir. In our tests it moved some heavy elements' by next to nothing, and Bi's in Bi₂Se₃ by over half."], "caution": "Some of these results are doubtful; see the notes after them.", "values": {"sites": null}, "structure": {"cell": {"a": 4.289, "c": 11.06}, "sites": [["Y", "2g", 0, 0, 0.3083], ["Ir", "1a", 0, 0, 0], ["Ga", "2e", 0, 0.5, 0.5], ["Ga", "2h", 0.5, 0.5, 0.3032], ["Ga", "4i", 0, 0.5, 0.1221]], "relaxed_in": "r²SCAN", "starting_structure": "a calculated one from the Open Quantum Materials Database"}, "ground_state": {"method": "r²SCAN", "program": "dft", "energy_above_hull_meV_per_atom": 34, "magnetic_order": "none"}, "notes_on_the_results": {"notes": ["The gradients are for atoms at rest. Vzz is the tensor's principal value of largest size, in 10²¹ V/m², and η its asymmetry. C_Q is the size of eQVzz/h, for ¹⁹¹Ir, which has spin 3/2 and Q = +816 mb (Stone, IAEA, INDC(NDS)-0833, 2021). A site's number counts its element's sites in the structure's order. None is given as a value, since a gradient at Ir didn't settle.", "The gradient at Ir didn't settle, since its Vzz of about +0.88 changes by 0.37 on a coarser mesh of k-points.", "Vzz at other sites: Y −0.83, Ga1 +7.71, Ga2 +5.16, Ga3 +14.0.", "At another element's site that isn't called unsure, a coarser mesh of k-points may change the gradient by up to a quarter, or by 0.04 × 10²¹ V/m² where it is small."]}, "run_times": {"this_property": ["r²SCAN single point with electric field gradients (11 atoms, 968 k-points, 800 eV cutoff): 41 s on 16 vCPUs (AMD EPYC).", "r²SCAN single point with electric field gradients (11 atoms, 432 k-points, 800 eV cutoff): 76 s on 4 vCPUs (AMD EPYC).", "Together these used 16 vCPU-minutes."]}}